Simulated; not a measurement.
{"formula": "WO2F", "space_group": "C2/c", "property": "Bader charges", "method": {"name": "r²SCAN+U (U = 3 eV on W), with Bader's analysis of the density", "program": "our DFT code", "known_error": "In our tests on over 100 crystals, our DFT code's and VASP's mean charges of an element differed by 0.01 e in the median, and by about 0.3 e at most, in perchlorates, where our DFT code's match a calculation with all the electrons."}, "notes": ["A Bader charge is not an oxidation state: in a salt it's usually smaller, and in an alloy it also counts how the atoms share the space.", "Our own script averages the atoms' charges, and gives any maximum of the density on a bond between two like atoms of a non-metal or metalloid to those atoms.", "The values leave out spin–orbit coupling.", "The remaining notes are on the crystal's structure and ground state.", "The gap in r²SCAN+U may be too narrow, but a U on Mo or W can also open a gap in a crystal that is really a metal.", "The magnetic orders were compared without spin–orbit coupling, which is strong on W, and can change which is lowest.", "r²SCAN+U can choose the wrong magnetic order, or give one to a crystal that really has none.", "A U can give moments to a compound with one d electron that really has none, as it does the metal SrVO₃, and VO₂, whose ions really pair."], "caution": "The crystal's structure or ground state is in some doubt; see the notes after the results.", "values": {"mean_charges_e": {"W": 2.99, "O": -1.13, "F": -0.73}, "mean_basin_volumes_Å3": {"W": 10.0, "O": 15.7, "F": 14.3}}, "structure": {"cell": {"a": 9.743, "b": 5.394, "c": 5.4, "beta": 123.5}, "sites": [["W", "4c", 0.25, 0.25, 0], ["O", "8f", 0.2427, 0.0094, 0.7514], ["F", "4e", 0, 0.7282, 0.25]], "relaxed_in": "r²SCAN+U (U = 3 eV on W)", "starting_structure": "a calculated one from the Materials Project"}, "ground_state": {"method": "r²SCAN+U", "program": "our DFT code", "energy_above_hull_meV_per_atom": 60, "magnetic_order": "antiferromagnetic"}, "notes_on_the_results": {"notes": ["The basins leave out 6% of the cell, where the density is under 0.001 electrons per bohr³.", "The remaining notes are on the crystal's structure and ground state.", "The crystal lies 60 meV per atom above another structure of this formula, one from the Materials Project in space group Imm2.", "The lowest calculated mixture of competing phases rests on the fitted energy of W, with which that metal's compounds are usually off by 0.1 eV for each of its atoms, and seldom by over 0.3. Alloys and other metal-rich compounds of W are left out in r²SCAN+U, and one of them might lower the mixture."]}, "run_times": {"this_property": ["Our DFT code, r²SCAN+U single point with Bader charges (16 atoms, 150 k-points, spin-polarised): 22 s on 16 vCPUs (AMD EPYC)."]}}